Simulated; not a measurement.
{"formula": "MnIrO6", "space_group": "C2", "property": "electric field gradients and quadrupole couplings", "method": {"name": "r²SCAN+rVV10", "program": "dft", "known_error": "These runs use the DFT code's usual PAW data, as the ground state did."}, "notes": ["The gradients are for atoms at rest. Vzz is the tensor's principal value of largest size. A coupling is the size of eQVzz/h, for the isotope's tabulated quadrupole moment Q (Stone, IAEA, INDC(NDS)-0833, 2021). A site's number counts its element's sites in the structure's order.", "Spin–orbit coupling is left out, which can move the gradients at and beside Ir. In our tests it moved some heavy elements' by next to nothing, and Bi's in Bi₂Se₃ by over half.", "The gradient at Ir depends on how its open d shell is filled, which spin–orbit coupling, left out here, can change. In our tests on four salts of Fe with nearly degenerate d orbitals, the splittings were mostly 1.6 to 3 times too large.", "The remaining notes are on the crystal's structure and ground state.", "Without a U, the gap in r²SCAN+rVV10 of a compound with moments on an open d shell can be several times too narrow.", "r²SCAN+rVV10 can choose the wrong magnetic order, or give one to a crystal that really has none."], "caution": "Some of these results are doubtful; see the notes after them.", "structure": {"cell": {"a": 5.038, "b": 8.64, "c": 4.813, "beta": 111.25}, "sites": [["Mn", "2a", 0, 0, 0], ["Ir", "2a", 0, 0.6665, 0], ["O", "4c", 0.1816, 0.835, 0.2403], ["O", "4c", 0.233, 0.6425, 0.774], ["O", "4c", 0.2281, 0.0243, 0.7741]], "relaxed_in": "r²SCAN+rVV10", "starting_structure": "a calculated one from the Open Quantum Materials Database"}, "values": {"sites": {"Mn": {"Vzz_1e21_V_per_m2": 0.52, "asymmetry": 0.99, "isotope": "55Mn", "quadrupole_coupling_size_MHz": 4.16, "highest_NQR_line_MHz": 1.1}, "Ir": {"Vzz_1e21_V_per_m2": -16.5, "asymmetry": 0.62, "Vzz_axis": "at 57° to its shortest bond (to O)", "isotope": "191Ir", "quadrupole_coupling_size_MHz": 326, "highest_NQR_line_MHz": 173}, "O1": {"Vzz_1e21_V_per_m2": 7.11, "asymmetry": 0.85, "isotope": "17O", "quadrupole_coupling_size_MHz": 4.4, "highest_NQR_line_MHz": 1.19}, "O2": {"Vzz_1e21_V_per_m2": 4.22, "asymmetry": 0.77, "isotope": "17O", "quadrupole_coupling_size_MHz": 2.61, "highest_NQR_line_MHz": 0.718}, "O3": {"Vzz_1e21_V_per_m2": 4.78, "asymmetry": 0.62, "isotope": "17O", "quadrupole_coupling_size_MHz": 2.96, "highest_NQR_line_MHz": 0.833}}}, "ground_state": {"method": "r²SCAN+rVV10", "program": "dft", "energy_above_hull_meV_per_atom": 345, "magnetic_order": "antiferromagnetic"}, "notes_on_the_results": {"notes": ["By Löwdin's projections in the DFT code, Ir's d orbitals hold 6.44 electrons, and dxy + dx²−y² − (dxz + dyz)/2 − dz² is −0.16, with z along the axis of Vzz. These counts move charge from anions to cations, so they compare only between sites with like neighbours, and to about 0.03 electron. A positive imbalance makes Vzz more positive, but uneven p orbitals, which aren't counted, often outweigh it.", "The gradient at Ir is less sure than the known error says.", "The gradients are those of the magnetic state, whose order, uneven filling of the orbitals or slight distortion can give a site a gradient or an asymmetry that the structure's symmetry forbids. Where it makes a site's atoms differ, the largest is given. Vzz runs from +4.08 to +4.22 at O2 and from +4.63 to +4.78 at O3. An NQR line leaves out the hyperfine field of that order, which would split it.", "Where the asymmetry is near 1, Vzz's sign and axis say little.", "The remaining notes are on the crystal's structure and ground state.", "Against the structure on which the magnetic orders were first compared, the lowest one's relaxation strains the crystal by up to 1.1% and shifts atoms by up to 0.09 Å.", "We don't give the band gap with spin–orbit coupling, which is in doubt."]}, "run_times": {"this_property": ["r²SCAN+rVV10 single point with electric field gradients (32 atoms, 300 k-points, spin-polarised): 2.5 min on 16 vCPUs (Intel Xeon).", "r²SCAN+rVV10 single point (32 atoms, 300 k-points, spin-polarised): 5.0 min on 16 vCPUs (AMD EPYC).", "Together these used 2.0 vCPU-hours."]}}